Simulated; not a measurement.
{"film": "amorphous In–Ga–Zn oxide (In:Ga:Zn = 2:1:1)", "defect": "an oxygen vacancy", "method": "Plane-wave PAW DFT in VASP 6.6.1, with the potentials In_d, Ga_d_GW, Zn, O and H, at 450 eV, in a periodic amorphous cell of about 72 metal atoms, made self-consistent at the one k-point (¼, ¼, ¼). Each run begins with a rough one in PBEsol, which in a charged cell gives a BRMIX warning, as it starts from neutral atoms. Every run is a single point at a structure that r²SCAN relaxed in our DFT code, in a cell that a learned potential had quenched. A defect's structure is a minimum from a search about one site. It needn't be the lowest there, nor its charge the stable one. The cell has one defect for about 100 O, and a uniform background cancels any charge. Its O are matched to the perfect film's by the least movement, which also names any vacant site, and a distance from the defect is from the nearest of that site and its H. r²SCAN and LAK are meta-GGAs, and HSE06 is a screened hybrid. A quadrupole coupling, as NMR sees it, is C_Q = eQV_zz/h, where V_zz is the largest principal value in size of the electric field gradient at the nucleus, with the atoms at rest and no spin. η is that tensor's asymmetry, from 0 to 1, and near 1 the sign of C_Q means little. Q is 2.85783 for ²H, −25.58 for ¹⁷O, 772 for ¹¹⁵In, 107 for ⁷¹Ga and 122 for ⁶⁷Zn, in mb (Pyykkö, Mol. Phys. 116, 1328, 2018), the last good to 8%. The cores are frozen, so their polarisation is left out. The atoms described are any H, any hydroxyl's O, the nearest metal to any H on metal and, where electrons are trapped, the nearby metal or pair of metals whose spheres gain most s electrons in r²SCAN. Beside an H, those must also match the metals that hold the electrons in our DFT code. If that leaves no O or no metal, the most changed one is added, which is that within 4 Å whose 1s level the defect moves most, up or down. In, Ga and Zn count as bonded to O within 2.65, 2.35 and 2.5 Å, and to H within 2.45, 2.2 and 2.25, and H to O within 1.3.", "film's_making": "The film is modelled by 8 cubic, periodic and stoichiometric cells of 171 atoms, with no surface and no hydrogen of their own. A learned potential cooled each from a melt, at 10 K/ps from 1,900 to 700 K, at no pressure. r²SCAN relaxed the cells to zero pressure, though a cube keeps a shear stress of about 1 GPa, and aged them: it put a vacancy (neutral, and +2) or a proton at each O, or a hydride beside each metal atom, relaxed, undid that and relaxed again, and kept any form that was over 0.04 eV lower with no O–O or metal–metal bond. A wider search can still find lower ones. A sputtered or ALD film isn't made so, and its structure may differ.", "known_errors": "Against PySCF's r²SCAN with all electrons in 11 small molecules, the gradients at In, Ga and Zn were on average 10 to 12% too small with the usual potentials, and 2 to 4% with semicore ones, which free the next s and p shells. With either they were about 4% too small at O, and 3% too large at H. In four cells of amorphous InGaZnO₄, semicore potentials raised In's by 10%, Ga's by 9% and Zn's by 4%. No value here is corrected for that. In five defects' cells with the usual potentials, a cutoff of 600 eV or four k-points moved an element's in r²SCAN by under 1% on average. No larger cell was tried, and no second code has repeated a film.", "lab_check": "Against seven measured couplings of Zn, Ga and O in crystalline oxides and hydroxides, r²SCAN's median miss was 20%, which misses our bar of 15%, LAK's 20% and HSE06's 18%. r²SCAN's were 20 to 26% too small at three Ga, 43% at the one Zn, and up to 17% too large at three O. With semicore potentials, which we tried afterwards, its median miss was 18%. We found none at In or H, or in a film.", "series": "Quadrupole couplings: oxygen vacancies in amorphous In–Ga–Zn oxide (In:Ga:Zn = 2:1:1)", "cell": {"name": "cell 7, site 160", "atoms_with_no_defect": "In36 Ga18 Zn18 O99", "side_Å": 13.11, "film's_density_g/cm³": 6.1}, "charge": "0", "metals_about_the_vacant_site_in_the_perfect_film": "Ga2Zn", "atoms_within_4_Å_of_the_defect_or_described_below,_by_their_numbers_in_this_cell,_xyz_in_Å": "the vacant site: 0.00 0.00 0.00; Ga 37: -0.53 1.26 0.42; Ga 42: 1.45 -0.45 0.14; Zn 65: -0.89 -1.51 1.07; O 145: -1.27 0.79 -1.83; O 143: 0.76 -2.27 -0.11; O 122: -1.85 0.40 1.66; Ga 41: -1.76 -0.96 -1.89; O 141: -2.14 -1.77 -0.30; O 123: 1.37 2.05 -1.46; O 130: 2.40 -0.13 1.70; O 101: 0.87 2.57 1.17; O 127: 0.00 -1.59 2.71; O 147: -1.67 2.70 -0.01; O 139: 3.03 -0.32 -0.93; O 168: -0.37 -1.68 -2.86; Ga 46: 0.65 -3.10 -1.95; In 6: 0.18 2.04 -3.13; Ga 45: 1.24 3.57 -0.44; In 22: -1.30 -0.18 3.69; Zn 62: 3.06 1.37 -2.13", "about_this_form": ["In r²SCAN this form's highest filled level lies 0.3 to 0.7 eV under the conduction edge. "], "nuclei": [{"nucleus": "¹⁷O of atom 145", "is": "the most changed O within 4 Å", "neighbours_(and_how_many_O_each_metal_has)": "Ga at 1.82 Å (4 O), In at 2.13 Å (6 O), In at 2.31 Å (5 O)", "from_the_defect_Å": 2.36, "in_the_perfect_film": "Ga at 1.80 Å (4 O), In at 2.09 Å (6 O), In at 2.19 Å (5 O)", "moved_from_there_Å": 0.48, "in_the_perfect_film_in_r²SCAN": {"C_Q_MHz": 5.6, "η": 0.58}, "C_Q_MHz": {"r²SCAN": -3.31, "LAK": -3.23, "HSE06": -3.43}, "η": {"r²SCAN": 0.38, "LAK": 0.39, "HSE06": 0.44}}, {"nucleus": "⁷¹Ga of atom 42", "is": "a metal with a share of the trapped electrons", "neighbours": "O at 1.86, 1.91 and 1.97 Å; nearest metal Ga at 2.63 Å", "from_the_defect_Å": 1.52, "in_the_perfect_film": "O at 1.83, 1.84, 1.85 and 1.90 Å; nearest metal Zn at 2.79 Å", "moved_from_there_Å": 0.36, "s_electrons_gained_in_r²SCAN": 0.08, "in_the_perfect_film_in_r²SCAN": {"C_Q_MHz": 19.2, "η": 0.64}, "C_Q_MHz": {"r²SCAN": 18.3, "LAK": 18.9, "HSE06": 18.9}, "η": {"r²SCAN": 0.93, "LAK": 0.99, "HSE06": 0.96}}, {"nucleus": "⁷¹Ga of atom 37", "is": "a metal with a share of the trapped electrons", "neighbours": "O at 1.89, 2.01 and 2.06 Å; nearest metal Ga at 2.63 Å", "from_the_defect_Å": 1.43, "in_the_perfect_film": "O at 1.83, 1.83, 1.89 and 1.92 Å; nearest metal Zn at 3.01 Å", "moved_from_there_Å": 0.47, "s_electrons_gained_in_r²SCAN": 0.08, "in_the_perfect_film_in_r²SCAN": {"C_Q_MHz": 23.9, "η": 0.6}, "C_Q_MHz": {"r²SCAN": -31.3, "LAK": -33.2, "HSE06": -32.9}, "η": {"r²SCAN": 0.63, "LAK": 0.6, "HSE06": 0.61}}], "other_atoms_within_4_Å": {"columns": "the atom (and its neighbours), its distance from the defect in Å, C_Q in MHz in the perfect film in r²SCAN, the same here in r²SCAN, LAK and HSE06, and η here in r²SCAN", "rows": ["Zn 65 (4 O, was 5 O) 2.05 -36.3 -41.6 -41.6 -43.3 0.74", "O 143 (InGa2Zn) 2.40 4.30 4.23 3.97 4.38 0.47", "O 122 (In2GaZn) 2.51 5.00 4.08 3.79 4.23 0.72", "Ga 41 (4 O) 2.76 -24.0 15.5 15.5 16.1 0.89", "O 141 (InGaZn) 2.79 4.63 5.14 4.73 5.39 0.03", "O 123 (InGaZn) 2.86 5.23 4.26 4.10 4.43 0.63", "O 130 (In2Ga) 2.95 5.35 4.92 4.61 5.13 0.09", "O 101 (In2Ga2) 2.95 2.08 1.41 1.36 1.41 0.38", "O 127 (In2Zn) 3.14 4.33 4.58 4.26 4.80 0.69", "O 147 (In2Ga) 3.18 4.59 -4.52 -4.29 -4.73 0.80", "O 139 (Ga2Zn2) 3.19 -3.18 -3.34 -3.23 -3.43 0.56", "O 168 (Ga3) 3.34 5.86 5.90 5.57 6.11 0.66", "Ga 46 (5 O) 3.72 -8.6 9.1 9.3 9.4 0.95", "In 6 (5 O) 3.74 131 116 113 120 0.41", "Ga 45 (4 O) 3.81 20.3 17.9 17.9 18.7 0.76", "In 22 (6 O) 3.92 140 140 137 148 0.51", "Zn 62 (4 O) 3.98 30.3 29.2 29.6 29.5 0.04"]}, "run_times": ["r²SCAN ground state, with core levels and field gradients, in VASP, 2 runs (170 to 171 atoms): 644 to 933 s each on 16 vCPUs (AMD EPYC, Intel Xeon).", "LAK ground state, with core levels and field gradients, in VASP (170 atoms): 1,139 s on 16 vCPUs (AMD EPYC).", "HSE06 ground state, with core levels and field gradients, in VASP (170 atoms): 3,290 s on 16 vCPUs (AMD EPYC)."]}